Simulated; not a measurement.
{"formula": "NiPt2O6", "space_group": "P-31m", "property": "magnetic ordering temperature, exchange couplings and magnons", "method": {"name": "r²SCAN linear response, with a classical Monte Carlo", "program": "The DFT code and UppASD 6.0.2"}, "notes": ["The spins are turned slightly, with all the electrons free to relax, and the energy is mapped on E = −Σ J e·e over pairs of unit vectors, so a positive J favours parallel spins.", "The response leaves out the U with which the crystal was relaxed.", "The Curie–Weiss temperature is much rougher than an ordering temperature, and can have the wrong sign where couplings compete.", "A coupling's neighbours are the number of such pairs that an atom of its first site has, on average.", "The values leave out spin–orbit coupling.", "The remaining notes are on the crystal's structure and ground state.", "r²SCAN+U can choose the wrong magnetic order, or give one to a crystal that really has none."], "caution": "Some of these results are doubtful; see the notes after them.", "structure": {"cell": {"a": 5.139, "c": 4.208}, "sites": [["Ni", "1a", 0, 0, 0], ["Pt", "2d", "1/3", "2/3", 0.5], ["O", "6k", 0.346, 0, 0.2518]], "relaxed_in": "r²SCAN+U (U = 2.4 eV on Ni)", "starting_structure": "a calculated one from the Alexandria database"}, "values": {"curie_temperature_K": 117, "mean_field_temperature_K": 145, "curie_weiss_temperature_K": 145, "model_keeps_the_order": true, "magnon_bandwidth_meV": 33, "mean_spins_with_what_they_induce_μB": {"Ni": 4.0}, "chief_couplings": [{"pair": "Ni–Ni", "distance_Å": 4.21, "neighbours": 2, "J_meV": 0.23}, {"pair": "Ni–Ni", "distance_Å": 5.14, "neighbours": 6, "J_meV": 4.09}, {"pair": "Ni–Ni", "distance_Å": 6.64, "neighbours": 6, "J_meV": -2.45}, {"pair": "Ni–Ni", "distance_Å": 6.64, "neighbours": 6, "J_meV": 1.44}, {"pair": "Ni–Ni", "distance_Å": 8.42, "neighbours": 2, "J_meV": 0.37}, {"pair": "Ni–Ni", "distance_Å": 8.9, "neighbours": 6, "J_meV": 0.98}, {"pair": "Ni–Ni", "distance_Å": 9.84, "neighbours": 12, "J_meV": 0.21}, {"pair": "Ni–Ni", "distance_Å": 9.86, "neighbours": 12, "J_meV": 0.14}]}, "ground_state": {"method": "r²SCAN+U", "program": "dft", "energy_above_hull_meV_per_atom": 77, "magnetic_order": "ferromagnetic"}, "notes_on_the_results": {"notes": ["An oxide or a halide without a gap is often a false metal, whose couplings can be far from the real crystal's.", "In this calculation it is a metal. The moments on Pt (0.33 μB) and O (0.26 μB) count as induced, and not as spins. Induced moments are by Hirshfeld's partitioning.", "All of one atom's couplings add up to: Ni +37.4 meV. The model fades them out between 12 and 24 Å, and each sum is of the faded ones, though the chief couplings are given whole.", "In the model this order is stable against every small turn, so no spiral, canting or other order lies lower.", "The magnons are from linear spin-wave theory without anisotropy, and the stiffness D of ħω = Dq² is 197 meV Å², the geometric mean of three principal values that run from 110 to 260. That is an exchange stiffness A of 3.3 pJ/m. But the long waves depend too much on distant couplings for that to be given as a value. The higher magnons would be broadened by the electrons' spin flips.", "The response is on a k-mesh of 1,200 points, with a smearing of 0.1 eV.", "A metal's distant couplings converge slowly. In our test on 142 metals of up to 16 atoms, by the force theorem, a k-mesh 1.5 times as fine, with the couplings faded out by 36 Å, changed the mean-field temperature by a median 1%. It changed those stiffnesses and magnon speeds that we would give as values by a median 3%, and one in ten by over 14%, and it reversed the order's stability against small turns in 9 of the metals.", "The remaining notes are on the crystal's structure and ground state.", "The Ni ions lie on a symmetry axis and, by a rough count from the net moment, may have their d level partly filled. Uniform strains that split it led to no clearly lower state, but no run started from a Jahn–Teller distortion that alternates from ion to ion. So r²SCAN+U could have missed a gap that needs such a distortion, or an order of the orbitals or charges.", "The crystal comes out as a metal with its U, which suits insulators: a U favours moments, and an order of charges or orbitals that would open a gap can be missed.", "Spin–orbit coupling takes the ground state's density of states at the Fermi level from 0.32 to 0.40 per eV per atom."]}, "run_times": {"this_property": ["r²SCAN single point (9 atoms, 162 k-points, spin-polarised, light settings): 20 s on 4 vCPUs (AMD EPYC).", "r²SCAN single point with exchange couplings (9 atoms, 1,200 k-points, spin-polarised): 8.5 min on 4 vCPUs (Intel Xeon).", "UppASD, classical Heisenberg Monte Carlo temperature scan with the model's ground state and spin waves (1 spin and 311 couplings per cell, supercells of some thousands of spins): 5.0 min on 2 vCPUs (AMD EPYC).", "Together these used 45 vCPU-minutes."]}}